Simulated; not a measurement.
{"formula": "Li2NiCl5", "space_group": "Cmcm", "property": "effective masses", "method": {"name": "r²SCAN+U+rVV10 without spin–orbit coupling or phonons, as the bare bands' conductivity masses, averaged over each edge's carriers at 300 K", "program": "The DFT code and BoltzTraP2 26.3.1", "known_error": "We have no test on magnets, whose masses depend strongly on the functional and the U."}, "notes": ["A carrier's mass is the harmonic mean over directions.", "The distance to the next band is the least at one k-point, among the states within 0.1 eV of the edge.", "The masses are averaged over magnetic domains.", "The moments are held in their order, which a real crystal may have lost at 300 K. Another order, even of nearly the same energy, can halve or double a heavy mass.", "These masses can depend strongly on the U, and with the same U two codes differed by a quarter in one of our tests. Real carriers in such a crystal may hop as small polarons, which are left out.", "The remaining notes are on the crystal's structure and ground state.", "In our tests on five chlorides and bromides, the gap in r²SCAN with a U was up to 1.5 eV too narrow.", "r²SCAN+U+rVV10 can choose the wrong magnetic order, or give one to a crystal that really has none."], "caution": "Some of these results are doubtful; see the notes after them.", "values": {"electron_mass_mₑ": 1.6, "electron_masses_by_direction_mₑ": {"along c": 0.76, "along b": 2.1, "along a": 11}, "electron_density_of_states_mass_mₑ": 2.2, "effective_density_of_conduction_states_at_300_K_per_cm3": 8.1e+19, "distance_to_the_next_conduction_band_of_its_spin_eV": 0.84, "hole_mass_mₑ": 2.2, "hole_masses_by_direction_mₑ": {"along a": 1.1, "along c": 3.5, "along b": 5.7}, "hole_density_of_states_mass_mₑ": 4.1, "effective_density_of_valence_states_at_300_K_per_cm3": 2.1e+20, "distance_to_the_next_valence_band_of_its_spin_eV": 0.0}, "structure": {"cell": {"a": 5.01, "b": 11.721, "c": 11.139}, "sites": [["Li", "8f", 0, 0.1688, 0.0718], ["Ni", "4c", 0, 0.8041, 0.25], ["Cl", "4c", 0, 0.289, 0.25], ["Cl", "8f", 0, 0.0589, 0.6136], ["Cl", "8f", 0, 0.3271, 0.5998]], "relaxed_in": "r²SCAN+U+rVV10 (U = 2.4 eV on Ni)", "starting_structure": "a calculated one from the Alexandria database"}, "ground_state": {"method": "r²SCAN+U+rVV10", "program": "dft", "energy_above_hull_meV_per_atom": 124, "magnetic_order": "antiferromagnetic"}, "notes_on_the_results": {"notes": ["The gap of these bands, 0.36 eV, is well under HSE06's, 1.16, but HSE06 can overstate the gaps of such compounds, so either may be the nearer.", "The real crystal may be a metal, without these band edges.", "The magnetic cell is twice as large as the crystal's primitive cell. That folds the bands, so the next band can be the same one, brought from another wavevector."]}, "run_times": {"this_property": ["r²SCAN+U+rVV10 single point with band energies, 9 runs (32 atoms, 72 k-points, spin-polarised): from 44 s (bands at 1 k-point) to 3.0 min (bands at 226 k-points) on 16 vCPUs, summing to 18 min.", "BoltzTraP2, band interpolation and Boltzmann transport (32 atoms, 32 bands, 504 irreducible k-points): 24 s on 4 vCPUs (AMD EPYC).", "Together these used 4.8 vCPU-hours."]}}